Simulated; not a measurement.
{"formula": "SbSiTe3", "space_group": "R-3", "property": "point defect", "of": {"defect": "I on Te's site"}, "method": {"name": "HSE06 supercell at one k-point, with the atoms held where r²SCAN+rVV10 left them after a search in PBEsol, and corrected for its size", "program": "VASP 6.6.1, with our DFT code for the band gap and the permittivities, our DFT code for the step to the valence-band top, and pydefect 0.10.1 for the correction", "known_error": "Twenty donors' levels were 0.13 eV from measured ones on average, but the eight deeper than 0.1 eV were 0.3 off and the worst 1.2. Any check of this hybrid's levels against measurement, here or in the notes, used r²SCAN's step from the supercell's highest filled level to the valence-band top. None was repeated with the hybrid's own step, which is used here. That step is calculated in our DFT code, and is taken to be the same in VASP."}, "notes": ["Charges from +1 to −1 were calculated, in a supercell of 50 atoms whose images lie 11.0 Å apart. There, at one mean-value k-point, away from Γ, VASP relaxed nine defect structures with PBEsol, and then, with r²SCAN+rVV10, the best at each charge that the defect held. A relaxation stops, often at its first step in the second functional, once it is predicted to gain under 4 meV more in the first or 8 meV in the second, and that gain is counted. One that runs out of steps may have up to 50 meV left. The size correction (after Kumagai and Oba) uses a static permittivity of 11 to 45 by axis.", "Only the nearest neighbours are listed, so longer bonds may be left out.", "The remaining notes are on the crystal's structure and ground state.", "Without spin–orbit coupling, a narrow gap in r²SCAN+rVV10 of a compound of Sb, Te, Hg or Tl can be too wide as well as too narrow.", "With spin–orbit coupling a gap in r²SCAN+rVV10 is usually too narrow, so it needn't be nearer the real one than the gap without."], "caution": "Some of these results are doubtful; see the notes after them.", "values": {"host_band_gap_eV": 0.92, "stable_charges": [1, -1], "further_charges_may_be_stable": true, "transition_levels": [{"charges": "+1/-1", "above_valence_band_eV": 0.82, "below_conduction_band_eV": 0.1}]}, "structure": {"cell": {"a": 7.204, "c": 21.642}, "sites": [["Sb", "6c", 0, 0, 0.1666], ["Si", "6c", 0, 0, 0.4468], ["Te", "18f", -0.0001, 0.3321, 0.5904]], "relaxed_in": "r²SCAN+rVV10", "starting_structure": "a calculated one from the Open Quantum Materials Database"}, "ground_state": {"method": "r²SCAN+rVV10", "program": "our DFT code", "energy_above_hull_meV_per_atom": 0, "magnetic_order": "none"}, "notes_on_the_results": {"notes": ["VASP then ran HSE06 on four of the defect's structures and on the perfect cell, with the atoms held. Those are the states that were stable in r²SCAN or might become so, and the hybrid hasn't tested any other charge. The valence-band top is the perfect cell's highest level, moved by HSE06's own step from its k-point to the true top, and the gap of 0.9 eV is HSE06's by our DFT code. These values leave out spin–orbit coupling, which narrows the ground state's gap by 0.22 eV. The step from the perfect cell's highest filled level to the valence-band top is 0.36 eV, by two HSE06 runs in our DFT code on r²SCAN+rVV10's structures: the perfect supercell at its one k-point, and the crystal's own cell on a k-mesh. Having only one k-point shifts that level, usually downwards through the exact exchange, and counting the step from it cancels that error.", "As the Fermi level rises through the gap, the defect's charge goes from +1 to −1. (+1/−1) lies 0.82 eV above the valence-band top and 0.10 eV below the conduction-band bottom. It takes more than one electron at once (negative U), and there the charge 0 lies 0.10 eV higher by a hydrogen-like estimate.", "Counting from the valence-band top, the study from r²SCAN+rVV10's energies, in the same gap, has (+1/0) at 0.83 eV; (0/−1) unsettled at 0.85 eV. That study's energy at a charge of 0 isn't plain r²SCAN's, whose self-interaction tends to spread a carrier. The trapped electron's energy is taken from its orbital, as calculated in the same structure without that carrier. Not all of that study's levels are settled.", "At a charge of +1, it has 1 Si at 2.56 Å, where Te had 1 Si at 2.52 Å. At a charge of −1, it has 1 Si at 3.02 Å and 2 Sb at 3.03 to 3.19 Å, where Te had 1 Si at 2.52 Å and 2 Sb at 3.10 Å, and lies 0.6 Å off the site, and 2 Si atoms have moved 0.8 to 0.9 Å off their sites.", "A charge of 0 came out stable in r²SCAN, and here its energy is only an estimate, so the level that skips it may be false.", "The level (+1/−1) lies so near the conduction-band bottom that the charge −1 may not be stable."]}, "run_times": {"this_property": ["Our DFT code, r²SCAN single point, 2 runs (10 atoms): 11 s (32 k-points) and 14 s (5×5×5 k-mesh) on 4 vCPUs (Intel Xeon).", "Our DFT code, r²SCAN single point with band energies, 5 runs (10 atoms): from 12 s (4×4×4 k-mesh, bands at 4 k-points) to 41 s (81 k-points, bands at 90 k-points) on 4 vCPUs (Intel Xeon), summing to 1.7 min.", "Our DFT code, HSE06 single point with band energies (10 atoms, 4×4×4 k-mesh, bands at 2 k-points): 79 s on 16 vCPUs (AMD EPYC).", "Our DFT code, r²SCAN DFPT Γ-point phonons, permittivity and Born charges with their ground state (10 atoms, 5×5×5 k-mesh, further k-points of its own for the field's response): 8.8 min on 4 vCPUs (Intel Xeon 6975P-C).", "pydefect, finite-size charge corrections, 24 runs: 2 to 6 s each on 4 vCPUs (AMD EPYC), summing to 66 s.", "Our DFT code, HSE06 single point of the perfect supercell for the step to the valence-band top (50 atoms, 1 k-point): 25 s on 16 vCPUs (Intel Xeon).", "Our DFT code, HSE06 single point with band edges for the step to the valence-band top (10 atoms, 100 k-points): 38 s on 16 vCPUs (Intel Xeon).", "Its runs, timed or not, include those on the perfect crystal, and the semilocal search for the defect's structures."]}}